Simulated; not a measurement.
{"title": "CH₃F breaking the Si–O back bond of (*O)₃SiF, on amorphous SiO₂ with 4.1 F per nm², at site 1", "sort": "cleavage of a back bond", "process": "chemical etching, by neutral molecules or atoms in a vacuum, with no ions, light or solvent", "equation": "(*O)₃SiF + CH₃F(g) → (*O)₂SiF₂ + *OCH₃", "notation": "A star marks an atom that is bound to the rest of the solid, a dot a dangling bond, and (g) one molecule or atom in the gas.", "surface": "amorphous SiO₂ with 4.1 F per nm². The values are those of this slab's site 1 alone, and a glass's other sites can differ widely, even with the same formula.", "molecules": ["CH₃F, fluoromethane"], "series": [{"series": "A molecule breaks one of a surface atom's bonds (the proton's relay: none; the surface: amorphous SiO₂ with 4.1 F per nm²; the site: 1; the bond: to *O (a back bond); the atom's end groups: F; the atom's bonds to the solid: 3)", "what_changes": "the etchant", "here": "CH₃F"}, {"series": "A molecule breaks one of a surface atom's bonds (the etchant: CH₃F; the proton's relay: none; the atom's end groups: F; the atom's bonds to the solid: 3; the kind of bond: one to the solid)", "what_changes": "the surface and its site", "here": "amorphous SiO₂ with 4.1 F per nm²; site 1; (*O)₃SiF; bond to *O (a back bond)"}, {"series": "A molecule breaks one of a surface atom's bonds (the etchant: CH₃F; the proton's relay: none; the surface: amorphous SiO₂ with 4.1 F per nm²; the site: 1; the atom's end groups at first: F; the kind of bond: one to the solid; the earlier steps' gas: HF)", "what_changes": "the number of earlier steps on that atom", "here": "0, (*O)₃SiF, bond to *O (a back bond)"}], "method": {"slab": "The slab was cut from a glass that the learned potential PET-MAD-S 1.6 quenched from the melt, and that r²SCAN+rVV10 relaxed to zero stress. Its lower part is held, and the cut bonds there are capped with H or OH. That potential chose which silanols to condense, and annealed the top, and r²SCAN+rVV10 then chose among several forms. F took the place of every silanol's OH, and one Si bears two. For this record DFT relaxed all but the 34 held atoms of the slab's 95 (Si₂₉H₆O₅₄F₆), in a periodic cell of 12.05 by 12.04 Å at 91° (1.45 nm²) that is 25 Å high. The cell's sides and the held atoms' places were set beforehand, with our DFT code, another plane-wave PAW code.", "dft": "Plane-wave PAW DFT in VASP 6.6.1, with a cutoff of 500 eV, the Γ point alone, Gaussian smearing of 0.01 eV and a dipole correction. Each gas is one molecule in a box, at the same cutoff. The PAW datasets are VASP's C_GW_new, F_GW_new, H_GW, O_GW_new and Si, whose projectors are applied in real space on slabs. Structures were converged on r²SCAN+rVV10's own forces, to 0.03 eV/Å unless a doubt says otherwise, by our optimiser, in which a learned potential only chooses the next point. Each energy is then a single point from a fresh start, with its total moment held at a whole number. Where a closed shell on a slab had orbitals that polarise easily, or a narrow gap, a start with opposed moments was tried too, and a triplet if that won, if the gap was narrow or, in r²SCAN+rVV10, if one atom had filled and empty levels close together. A molecule with a small gap was tried at other total moments. Other methods began from r²SCAN+rVV10's moments, and on a slab kept an open shell's total. The lowest state is given, and that search can miss a lower one. The values in HSE06-D3(BJ), rev-vdW-DF2 and RPBE are such single points on r²SCAN+rVV10's structures, and not those methods' own minima or saddles. RPBE has no dispersion term, so can put a state that dispersion binds, as it does a large adsorbed molecule, far too high. Short launches in RPBE start each run, seed its spins, and print the charges of r²SCAN+rVV10's orbitals, which they then hold still. Their energies and forces, of which VASP can warn, aren't used. HSE06's exact exchange is on VASP's coarser grid (PRECFOCK = Fast), which by an estimate puts about 1% of such cases off by 0.02 to 0.05 eV, or over 10% of a small value.", "search": "Paths were searched with the potential PET-MAD (PET-MAD-S 1.6, learned from r²SCAN without spin), with D3(BJ) added. From 3 choices of reacting atoms it relaxed 141 poses with the bonds half made, tried to climb from 19 of them to saddles, and drove the bonds from 10 other starts, and found 22 paths, repeats included. 3 of the lowest paths were then tried in DFT. The record gives one that runs downhill from the gas if there is one, and otherwise the lowest, preferring those without side reactions. Each saddle has a negative curvature in DFT, and was followed down on both sides. A lower path, or another reaction altogether, may exist. Any barrier between the gas and the path's start wasn't searched for in DFT. Beside those counts, a second search from 37 new starts, with another learned potential, offered DFT no further path. The lowest product was also sought by a second search, from new starts.", "clusters": "A value “on a cluster” is the slab's in HSE06-D3(BJ), plus the named method's less HSE06-D3(BJ)'s on CH8F2O3Si2, which is cut from each structure around the reacting atoms, with H on its 5 cut bonds. A gas is its own cluster. Those runs are PySCF's, all-electron and scalar-relativistic (X2C), with density fitting and no counterpoise correction. The functionals are in x2c-TZVPPall with added diffuse functions, and the VV10 and rVV10 terms are evaluated on densities that were converged without them. CCSD(T) is on restricted Hartree–Fock orbitals in x2c-TZVPPall, with a frozen core, and without the empty natural orbitals that MP2 and HSE06 hardly fill. MP2 adds those orbitals and the step to x2c-QZVPPall with diffuse functions, without extrapolating. Whatever the cluster leaves out, such as most of a molecule's binding by dispersion, stays the hybrid's. As a test of the cut, the change from r²SCAN+rVV10 to HSE06-D3(BJ) in the barrier differs by 0.03 eV between cluster and slab, or 1% of that value. In six steps of deposition, ωB97M-V's values on a cluster lay a mean 0.07 eV (6%) from its values on the whole slab in our DFT code, mostly binding more, and 0.19 eV (25%) for one adsorption.", "zero_point_terms": "They are harmonic, from the vibrations of 11 atoms at and around the reacting bonds, with all the others held. DFT's are from central differences of 0.03 Å, which soften the turning of an X–H, so that a free H₂'s or HF's reads up to about 200i cm⁻¹. "}, "known_errors": ["Where 17 saddles from the same search were set against experiments, mostly for small molecules on silicon and metals, r²SCAN+rVV10's energy from the gas was off by 0.38 eV on average (70% of their mean size), and too low in 16. Against seven measured activation energies of eliminations from silanes, halodisilanes and germanes in the gas, r²SCAN+rVV10 with zero-point terms was off by 0.18 eV on average (8%), and missed our mark on the changes between like reactions (0.28 eV off, or about 100% of their mean size). On those molecules ωB97M-V (7%) and CCSD(T) (5%) met our marks. The highest step of one atom's removal didn't predict the measured activation energies of eight whole etches of Si and SiO₂, and missed our mark. Three of those, all by halogens or their atoms, had a stage for which no path to a stable product was found, and the other five were off by 0.8 eV on average (about 80%). These checks, and any counts of repeated searches, are from calculations in our DFT code, another code. The quickest 26 of 28 steps that were searched afresh in both codes had the same sort of outcome, though in one a search found only a part of the path. Their r²SCAN+rVV10 barriers and other energies differed by a mean 0.018 eV (under 2%), and by at most 0.05 eV but for two reaction energies (0.13 and 0.28 eV), whose searches probably found different products. The other 2 weren't compared.", "In a random 44 steps with a whole barrier, a harder search from another seed moved that by a mean 0.04 eV (3%), and lowered no highest saddle by over 0.05 eV, but in two it found only a barrier 0.3 or 0.5 eV (5 or 48%) higher. Of eight with a partial or stray path, it lowered one by 1.05 eV (75% of those barriers' mean). Of 11 with no barrier, it gave a saddle in one. ", "Energies are electronic ones, extrapolated to no smearing, with no zero-point, thermal or entropy terms and no spin–orbit coupling. They hold for this slab and coverage, and the slab's size wasn't varied for this case."], "doubts": ["Some of these results are doubtful; see the notes after them."], "reacting_bonds": {"mechanism_searched": "The reacting Si atom gains F, and the O atom from which it parts gains CH₃.", "site_and_mechanism": "directly", "bonds_to_form": ["Si74–F100", "O77–C96"], "bonds_to_break": ["F100–C96", "Si74–O77"]}, "outcome": "Two saddles were found on the path.", "values": [{"quantity": "barrier", "definition": "The energy of saddle 1 less that of the adsorbed complex. It's the path's largest rise from a minimum to a later saddle. The path itself starts 0.12 eV above the latter, and no barrier between those two was calculated.", "eV": {"r²SCAN+rVV10": 2.63, "CCSD(T) on a cluster": 2.92, "HSE06-D3(BJ)": 2.91, "rev-vdW-DF2": 2.52, "RPBE": 2.74, "ωB97M-V on a cluster": 2.79}, "agreement": "The slab's 3 methods with dispersion span 0.39 eV, or 15% of r²SCAN+rVV10's value.", "zero_point_term_to_add_eV": {"r²SCAN+rVV10": -0.05}}, {"quantity": "saddle's energy from the gas", "definition": "The energy of saddle 1 less that of the reactants apart. It's negative where the saddle lies below the gas's level.", "eV": {"r²SCAN+rVV10": 2.28, "CCSD(T) on a cluster": 2.62, "HSE06-D3(BJ)": 2.6, "rev-vdW-DF2": 2.21, "RPBE": 2.95, "ωB97M-V on a cluster": 2.47}, "agreement": "The slab's 3 methods with dispersion agree on the sign, and span 0.39 eV, or 17% of r²SCAN+rVV10's value. RPBE, without dispersion, has the same sign as r²SCAN+rVV10.", "zero_point_term_to_add_eV": {"r²SCAN+rVV10": -0.02}}, {"quantity": "reverse barrier", "definition": "The energy of saddle 1 less that of intermediate 2. It's the largest such rise on the way back from the path's end. Each method takes its own largest such value, among the sound states that it calculated, so in RPBE it's from the path's end to saddle 1.", "eV": {"r²SCAN+rVV10": 1.79, "CCSD(T) on a cluster": 1.97, "HSE06-D3(BJ)": 1.89, "rev-vdW-DF2": 1.6, "RPBE": 1.46, "ωB97M-V on a cluster": 1.86}, "agreement": "The slab's 3 methods with dispersion span 0.29 eV, or 16% of r²SCAN+rVV10's value.", "zero_point_term_to_add_eV": {"r²SCAN+rVV10": -0.09}}, {"quantity": "largest rise", "definition": "Each method's own largest rise from one state to a later one, between the reactants and the products, among the states that it calculated. In r²SCAN+rVV10 it's from the adsorbed complex to saddle 1.", "eV": {"r²SCAN+rVV10": 2.63, "CCSD(T) on a cluster": 2.92, "HSE06-D3(BJ)": 2.91, "rev-vdW-DF2": 2.52, "RPBE": 2.95, "ωB97M-V on a cluster": 2.79}, "agreement": "The slab's 3 methods with dispersion span 0.39 eV, or 15% of r²SCAN+rVV10's value.", "zero_point_term_to_add_eV": {"r²SCAN+rVV10": -0.05}}, {"quantity": "adsorption energy", "definition": "The energy of the adsorbed complex less that of the reactants apart. It's negative where the gas binds, before it reacts. Only places near the reacting sites were searched.", "eV": {"r²SCAN+rVV10": -0.35, "CCSD(T) on a cluster": -0.31, "HSE06-D3(BJ)": -0.31, "rev-vdW-DF2": -0.31, "RPBE": 0.21, "ωB97M-V on a cluster": -0.31}, "agreement": "The slab's 3 methods with dispersion agree on the sign, and span 0.04 eV, or 11% of r²SCAN+rVV10's value. RPBE, without dispersion, has the opposite sign to r²SCAN+rVV10.", "zero_point_term_to_add_eV": {"r²SCAN+rVV10": 0.04}}, {"quantity": "reaction energy", "definition": "The energy of the path's end less that of the reactants apart. It's negative where the step releases energy. The product is the minimum in which this path ends, and may not be the lowest.", "eV": {"r²SCAN+rVV10": 0.54, "CCSD(T) on a cluster": 0.69, "HSE06-D3(BJ)": 0.73, "rev-vdW-DF2": 0.67, "RPBE": 1.49, "ωB97M-V on a cluster": 0.68}, "agreement": "The slab's 3 methods with dispersion agree on the sign, and span 0.19 eV, or 35% of r²SCAN+rVV10's value. RPBE, without dispersion, has the same sign as r²SCAN+rVV10.", "zero_point_term_to_add_eV": {"r²SCAN+rVV10": 0.07}}, {"quantity": "reaction energy to the lowest product found", "definition": "The same equation's energy, to the lowest product of a separate search over sites and conformers, which a learned potential proposed and DFT relaxed. No path to that product was calculated. This case's series take this value. Its route or site: directly. In it O63 is bonded to C96 and Si48; Si74 is bonded to F100, F94, O78 and O77; C96 is bonded to H99, H98, H97 and O63; F100 is bonded to Si74.", "eV": {"r²SCAN+rVV10": -1.35, "HSE06-D3(BJ)": -1.36, "rev-vdW-DF2": -1.34, "RPBE": -1.08}, "agreement": "The slab's 3 methods with dispersion agree on the sign, and span 0.02 eV, or 1% of r²SCAN+rVV10's value. RPBE, without dispersion, has the same sign as r²SCAN+rVV10."}], "rate_constants": {"about": "log₁₀ of rates in s⁻¹ over one saddle at one site, by harmonic transition-state theory. Each takes its method's energies, and r²SCAN+rVV10's quantum vibrations of the atoms that the zero-point terms cover, with those under 50 cm⁻¹ raised to that. The spread is that of the methods with dispersion. It isn't the whole error, since tunnelling, other paths, anharmonic motion and the other atoms' entropy are left out. None is given where a barrier is too low for the theory, or from a molecule that the method binds by under 3kT. They haven't been checked against measurements, and aren't rates of growth or etching.", "tables": [{"of": "From the gas over saddle 1. It's for a free site and an ideal gas at 1 Torr, and holds while adsorbed molecules mostly desorb again. None is given where they would mostly fill the site.", "rates": [{"celsius": 25, "log10_per_second": {"r²SCAN+rVV10": -36.7, "CCSD(T) on a cluster": -42.5, "HSE06-D3(BJ)": -42.1, "rev-vdW-DF2": -35.6, "RPBE": -48.1, "ωB97M-V on a cluster": -40.1}, "spread_in_decades": 6.9}, {"celsius": 250, "log10_per_second": {"r²SCAN+rVV10": -20.1, "CCSD(T) on a cluster": -23.3, "HSE06-D3(BJ)": -23.1, "rev-vdW-DF2": -19.5, "RPBE": -26.6, "ωB97M-V on a cluster": -22.0}, "spread_in_decades": 3.8}, {"celsius": 600, "log10_per_second": {"r²SCAN+rVV10": -11.0, "CCSD(T) on a cluster": -12.9, "HSE06-D3(BJ)": -12.8, "rev-vdW-DF2": -10.6, "RPBE": -14.9, "ωB97M-V on a cluster": -12.1}, "spread_in_decades": 2.3}]}, {"of": "From the adsorbed complex over saddle 1. The molecule can desorb instead, so this doesn't rank gases by how readily they react.", "rates": [{"celsius": 25, "log10_per_second": {"r²SCAN+rVV10": -31.8, "CCSD(T) on a cluster": -36.7, "HSE06-D3(BJ)": -36.4, "rev-vdW-DF2": -29.9, "RPBE": null, "ωB97M-V on a cluster": -34.4}, "spread_in_decades": 6.8}, {"celsius": 250, "log10_per_second": {"r²SCAN+rVV10": -13.1, "CCSD(T) on a cluster": -15.9, "HSE06-D3(BJ)": -15.7, "rev-vdW-DF2": -12.0, "RPBE": null, "ωB97M-V on a cluster": -14.6}, "spread_in_decades": 3.9}, {"celsius": 600, "log10_per_second": {"r²SCAN+rVV10": -3.1, "CCSD(T) on a cluster": -4.7, "HSE06-D3(BJ)": -4.6, "rev-vdW-DF2": -2.4, "RPBE": null, "ωB97M-V on a cluster": -4.0}, "spread_in_decades": 2.3}]}, {"of": "Backwards from intermediate 2 over saddle 1. In RPBE another of the path's rises is larger, so there the step can be slower than this.", "rates": [{"celsius": 25, "log10_per_second": {"r²SCAN+rVV10": -16.1, "CCSD(T) on a cluster": -19.2, "HSE06-D3(BJ)": -17.7, "rev-vdW-DF2": -12.9, "RPBE": -8.4, "ωB97M-V on a cluster": -17.3}, "spread_in_decades": 6.3}, {"celsius": 250, "log10_per_second": {"r²SCAN+rVV10": -3.5, "CCSD(T) on a cluster": -5.3, "HSE06-D3(BJ)": -4.4, "rev-vdW-DF2": -1.7, "RPBE": 0.9, "ωB97M-V on a cluster": -4.2}, "spread_in_decades": 3.6}, {"celsius": 600, "log10_per_second": {"r²SCAN+rVV10": 3.2, "CCSD(T) on a cluster": 2.2, "HSE06-D3(BJ)": 2.7, "rev-vdW-DF2": 4.4, "RPBE": 5.9, "ωB97M-V on a cluster": 2.9}, "spread_in_decades": 2.2}]}]}, "notes": ["Where two minima follow each other on the path, the saddle between them wasn't located. They can differ in conformation or in bonding."], "states": {"about": "All of these are r²SCAN+rVV10's, unless a key names another method. An atom's number is its place in the cell, and a bonded neighbour is any atom within about 1.3 times the sum of the covalent radii, which at a saddle can be a mere contact. Energies count from the surface before the step, with any arriving gas far away. An imaginary wavenumber is from DFT's curvature along a direction that the optimiser's model gave, so its size is roughly a lower limit. Stiff vibrations are the harmonic ones above 1300 cm⁻¹, of the atoms around the reacting bonds alone. A slab's gap and edges are those of the whole thin slab at its k-points, surface states and underside included, so they aren't the material's own. Where a molecule has no bound empty level, its LUMO is a state of its box. The dipole is the whole cell's, and is positive where its positive end is on top. Bader's charges are from VASP's smooth valence density, in basins that critic2 found, and in tests lay up to 0.23 e from those of our DFT code (about 6% of Si's, and 10% of H's). ", "in_order": [{"state": "the surface before the step", "is": "a minimum", "lengths_Å": {"Si74–O77": 1.61}, "bonded_neighbours_Å": {"Si74": "F94 1.56, O77 1.61, O78 1.62, O63 1.64", "O77": "Si69 1.60, Si74 1.61"}, "bader_charges_e": {"Si74": 3.26, "O77": -1.61}, "gap_eV": {"r²SCAN+rVV10": 6.49, "HSE06-D3(BJ)": 7.63}, "band_edges_from_the_vacuum_eV": {"r²SCAN+rVV10": {"highest_filled": -8.84, "lowest_empty": -2.35}, "HSE06-D3(BJ)": {"highest_filled": -9.82, "lowest_empty": -2.19}}, "dipole_e_Å": -0.9, "angles_deg": {"Si74–O77–Si69": 131}}, {"state": "the arriving gas", "is": "a molecule of CH₃F", "lengths_Å": {"F100–C96": 1.39}, "stiff_vibrations_per_cm": [1467, 1481, 1483, 3018, 3108, 3110], "bonded_neighbours_Å": {"C96": "H99 1.09, H97 1.09, H98 1.09, F100 1.39", "F100": "C96 1.39"}, "bader_charges_e": {"C96": 0.56, "F100": -0.67}, "homo_lumo_gap_eV": {"r²SCAN+rVV10": 8.3, "HSE06-D3(BJ)": 9.04}}, {"state": "the adsorbed complex", "is": "a minimum off the path, the lowest that was found with the gas whole, which may lie at another site", "energy_eV": -0.35, "lengths_Å": {"F100–C96": 1.4, "F100–O28": 2.85, "H99–O63": 2.6}, "stiff_vibrations_per_cm": [1464, 1474, 1486, 3028, 3117, 3136], "bonded_neighbours_Å": {"O28": "Si24 1.60, Si21 1.61", "O63": "Si48 1.63, Si74 1.63", "C96": "H99 1.09, H97 1.09, H98 1.09, F100 1.40", "H99": "C96 1.09", "F100": "C96 1.40"}, "bader_charges_e": {"O28": -1.62, "O63": -1.61, "C96": 0.49, "H99": 0.08, "F100": -0.68, "sum over the atoms from the gas": 0.0}, "gap_eV": {"r²SCAN+rVV10": 6.47, "HSE06-D3(BJ)": 7.62}, "dipole_e_Å": -0.74}, {"state": "the path's start", "is": "a minimum", "energy_eV": -0.23, "lengths_Å": {"Si74–F100": 2.94, "O77–C96": 3.27, "F100–C96": 1.39, "Si74–O77": 1.61}}, {"state": "saddle 1", "is": "a saddle", "energy_eV": 2.28, "lengths_Å": {"Si74–F100": 1.73, "O77–C96": 2.14, "F100–C96": 2.07, "Si74–O77": 1.7}, "angles_deg": {"C96–F100–Si74": 105, "O77–Si74–F100": 82, "F100–C96–O77": 65, "Si74–O77–C96": 103}, "imaginary_wavenumber_per_cm": 492, "stiff_vibrations_per_cm": [1408, 1449, 3112, 3299, 3299], "bonded_neighbours_Å": {"Si74": "F94 1.60, F100 1.73, O63 1.66, O77 1.70, O78 1.73", "O77": "Si69 1.63, Si74 1.70", "C96": "H98 1.08, H99 1.08, H97 1.08", "F100": "Si74 1.73"}, "bader_charges_e": {"Si74": 3.28, "O77": -1.5, "C96": 0.08, "F100": -0.76, "sum over the atoms from the gas": -0.11}, "gap_eV": {"r²SCAN+rVV10": 3.28, "HSE06-D3(BJ)": 4.54}, "dipole_e_Å": -0.65}, {"state": "intermediate 1", "is": "a minimum", "energy_eV": 0.53, "lengths_Å": {"Si74–F100": 1.57, "O77–C96": 1.48, "F100–C96": 2.77, "Si74–O77": 1.68}, "other_bonds_since_the_reactants": "Si69–O78 formed, and Si74–O78 parted"}, {"state": "intermediate 2", "is": "a minimum", "energy_eV": 0.48, "lengths_Å": {"Si74–F100": 1.59, "O77–C96": 1.47, "F100–C96": 2.71, "Si74–O77": 2.03}, "stiff_vibrations_per_cm": [1467, 1479, 1488, 3067, 3162, 3204], "bonded_neighbours_Å": {"Si74": "F100 1.59, F94 1.61, O78 1.66, O63 1.67, O77 2.03", "O77": "C96 1.47, Si69 1.65, Si74 2.03", "C96": "H98 1.08, H99 1.09, H97 1.09, O77 1.47", "F100": "Si74 1.59"}, "bader_charges_e": {"Si74": 3.27, "O77": -1.42, "C96": 0.4, "F100": -0.83, "sum over the atoms from the gas": -0.2}, "gap_eV": {"r²SCAN+rVV10": 6.5, "HSE06-D3(BJ)": 7.64}, "dipole_e_Å": -0.9}, {"state": "saddle 2", "is": "a saddle", "energy_eV": 0.68, "lengths_Å": {"Si74–F100": 1.57, "O77–C96": 1.44, "F100–C96": 2.67, "Si74–O77": 2.85}, "angles_deg": {"C96–F100–Si74": 110, "O77–Si74–F100": 63, "F100–C96–O77": 70, "Si74–O77–C96": 106}, "stiff_vibrations_per_cm": [1480, 1485, 1493, 3047, 3134, 3143], "bonded_neighbours_Å": {"Si74": "F100 1.57, F94 1.58, O78 1.62, O63 1.64", "O77": "C96 1.44, Si69 1.60", "C96": "H98 1.09, H97 1.09, H99 1.09, O77 1.44", "F100": "Si74 1.57"}, "bader_charges_e": {"Si74": 3.26, "O77": -1.41, "C96": 0.48, "F100": -0.83, "sum over the atoms from the gas": -0.2}, "gap_eV": {"r²SCAN+rVV10": 6.06, "HSE06-D3(BJ)": 7.14}, "dipole_e_Å": -0.82}, {"state": "the path's end", "is": "a minimum", "energy_eV": 0.54, "lengths_Å": {"Si74–F100": 1.58, "O77–C96": 1.43, "F100–C96": 2.77, "Si74–O77": 3.27}, "stiff_vibrations_per_cm": [1478, 1482, 1497, 3040, 3125, 3135], "bonded_neighbours_Å": {"Si74": "F94 1.57, F100 1.58, O78 1.61, O63 1.64", "O77": "C96 1.43, Si69 1.60", "C96": "H97 1.09, H99 1.09, H98 1.09, O77 1.43", "F100": "Si74 1.58"}, "bader_charges_e": {"Si74": 3.27, "O77": -1.41, "C96": 0.43, "F100": -0.83, "sum over the atoms from the gas": -0.2}, "gap_eV": {"r²SCAN+rVV10": 6.04, "HSE06-D3(BJ)": 7.12}, "dipole_e_Å": -0.76}]}, "structures": {"about": "Positions in Å of the reacting groups and the atoms that hold them, with the vacuum along +z. The minima and saddles are r²SCAN+rVV10's. The slab is periodic in its plane, so two bonded atoms may be printed a cell apart.", "the path's start": "O63 7.10 2.81 13.48; Si69 6.08 -0.64 14.39; Si74 7.38 1.93 14.83; O77 6.18 0.85 14.96; O78 8.72 1.02 14.80; F94 7.44 2.85 16.09; C96 3.82 3.10 14.65; H97 4.04 3.19 13.58; H98 2.99 3.76 14.92; H99 3.59 2.07 14.91; F100 4.95 3.50 15.35", "saddle 1": "O63 7.11 2.77 13.47; Si69 6.17 -0.68 14.44; Si74 7.33 2.03 14.94; O77 6.17 0.79 15.13; O78 8.47 0.79 14.54; F94 8.29 2.66 16.05; C96 4.33 1.86 15.36; H97 4.28 2.11 14.31; H98 4.12 2.65 16.07; H99 4.09 0.85 15.66; F100 6.05 2.99 15.61", "saddle 2": "O63 7.42 2.88 13.69; Si69 5.85 -0.51 14.22; Si74 8.01 2.24 15.09; O77 5.54 1.06 14.28; O78 8.80 0.84 14.88; F94 9.05 3.16 15.83; C96 4.51 1.71 15.05; H97 3.55 1.56 14.56; H98 4.75 2.77 15.08; H99 4.48 1.32 16.07; F100 6.90 2.08 16.19", "the path's end": "O63 7.37 2.77 13.73; Si69 5.60 -0.17 14.02; Si74 7.90 2.19 15.17; O77 5.02 1.31 13.87; O78 9.01 1.03 15.09; F94 8.48 3.30 16.12; C96 4.21 2.07 14.78; H97 3.21 2.15 14.36; H98 4.65 3.07 14.87; H99 4.17 1.60 15.77; F100 6.66 1.71 16.02"}, "notes_on_the_results": {"doubts": ["This is one patch of 1.5 nm² of one glass, whose sites differ from each other and from other patches'. It has strained small rings, and hollows about 5 Å deep. Its highest filled level lies at its back.", "By intermediate 1, Si74–O78 parted too. The equation doesn't show that, and the energies include it."]}, "run_times": ["search for the lowest product with the learned potential PET-MAD and D3(BJ) (100 atoms): 426 s on 16 vCPUs (AMD EPYC).", "search for the step's paths with the learned potential PET-MAD and D3(BJ) (100 atoms): 3,310 s on 16 vCPUs (AMD EPYC).", "starts for a second search with the learned potential PET-MAD and D3(BJ) (100 atoms): 399 s on 8 vCPUs (AMD EPYC).", "searches for saddles and their ends with a learned potential, and not DFT (100 atoms): 77 s on one shared H100.", "first guesses at the step's saddles with the learned potential PET-MAD and D3(BJ) (100 atoms): 497 s on 16 vCPUs (AMD EPYC).", "relaxations with a learned potential, and not DFT (100 atoms): 63 s on one shared H100.", "checks of the proposed structures with the learned potential PET-MAD and D3(BJ) (100 atoms): 19 s on 8 vCPUs (Intel Xeon).", "single points of a molecule or a capped cluster in HSE06-D3(BJ), ωB97M-V, r²SCAN+rVV10, in a triple-zeta basis, in PySCF, 7 runs (5 to 16 atoms): 17 to 125 s each on 8 vCPUs (AMD EPYC, Intel Xeon).", "CCSD(T) of a molecule or a capped cluster in a triple-zeta basis, with MP2 in a quadruple-zeta one, in PySCF, 2 runs (5 to 11 atoms): 13 to 91 s each on 8 vCPUs (AMD EPYC, Intel Xeon).", "CCSD(T) of a molecule or a capped cluster in a triple-zeta basis, with MP2 in a quadruple-zeta one, in PySCF, 5 runs (16 atoms): 260 to 346 s each on 16 vCPUs (AMD EPYC)."]}